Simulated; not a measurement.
{"formula": "CaYIr6B4", "space_group": "Pmmm", "property": "plasma frequency and Fermi velocity", "method": {"name": "r²SCAN", "program": "The DFT code and BoltzTraP2 26.3.1", "known_error": "In our tests on 28 metals, its plasma frequencies missed the measured ones by 13% in the median and were mostly too high, most of all in the magnets Fe and FeSn, at 1.7 and 2.6 times the measured."}, "notes": ["BoltzTraP2 interpolated the bands from 1485 irreducible k-points. The sums over the Fermi surface are at 300 K, without spin–orbit coupling. The plasma frequency is Drude's, unscreened. All electrons are taken to have one mean free path λ, which isn't calculated. Correlations that make electrons heavier are left out.", "These are the figures of the magnetic order that is given, and can change much with that order."], "caution": "The crystal's structure or ground state is in some doubt; see the notes after the results.", "values": {"plasma_frequency_eV": 3.54, "rms_fermi_velocity_1e5_m_per_s": 5.08, "resistivity_times_mean_free_path_1e-16_ohm_m2": 22.8, "lowest_plasma_frequency_eV": 3.2, "highest_plasma_frequency_eV": 3.9, "resistivity_times_mean_free_path_along_best_axis_1e-16_ohm_m2": 20.6, "resistivity_times_mean_free_path_along_worst_axis_1e-16_ohm_m2": 25.5, "spin_polarisation_of_current_percent": 9}, "structure": {"cell": {"a": 2.937, "b": 5.6, "c": 9.693}, "sites": [["Ca", "1a", 0, 0, 0], ["Y", "1g", 0, 0.5, 0.5], ["Ir", "1d", 0.5, 0, 0.5], ["Ir", "1f", 0.5, 0.5, 0], ["Ir", "4v", 0.5, 0.2527, 0.2532], ["B", "2q", 0, 0, 0.3316], ["B", "2r", 0, 0.5, 0.1653]], "relaxed_in": "r²SCAN", "starting_structure": "a calculated one, made by putting other elements into a structure from the Materials Project or the Crystallography Open Database and relaxing it with the learned potential PET-OMat"}, "ground_state": {"method": "r²SCAN", "program": "dft", "energy_above_hull_meV_per_atom": 19, "magnetic_order": "ferromagnetic", "kind_of_order_is_decided_in_this_method": false}, "notes_on_the_results": {"notes": ["The plasma frequency is 3.90 eV along c, 3.48 along a and 3.20 along b, with a root mean square of 3.54.", "The resistivity times λ is 20.6 × 10⁻¹⁶ Ω m² along c, 23.0 along a and 25.5 along b, with a harmonic mean of 22.8.", "The mean plasma frequency is 2.61 eV for the majority spin and 2.38 eV for the minority spin, which add in squares. In these sums the two spins have 0.13 and 0.12 states per eV and atom, with root-mean-square velocities of 5.16 and 5.00 × 10⁵ m/s. With one relaxation time, the current's spin polarisation is 9%, in favour of the majority spin.", "The remaining notes are on the crystal's structure and ground state.", "The magnetic order is undecided, since no order with opposed spins was tried. DFT often gives a metal weak moments that the real one lacks, so this one's may not be real."]}, "run_times": {"this_property": ["r²SCAN single point with band energies, 9 runs (12 atoms, 560 k-points, spin-polarised): from 31 s (bands at 495 k-points) to 55 s (bands at 572 k-points) on 16 vCPUs (AMD EPYC), summing to 5.7 min.", "BoltzTraP2, band interpolation and Boltzmann transport, 4 runs (12 atoms, 10 bands): from 11 s (92 irreducible k-points) to 21 s (1,485 irreducible k-points) on 4 vCPUs (AMD EPYC), summing to 56 s.", "Together these used 95 vCPU-minutes."]}}